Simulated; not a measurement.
{"formula": "Ca3Ga3Si", "space_group": "C2/m", "property": "Bader charges", "method": {"name": "r²SCAN, with Bader's analysis of the density", "program": "our DFT code", "known_error": "In our tests on over 100 crystals, our DFT code's and VASP's mean charges of an element differed by 0.01 e in the median, and by about 0.3 e at most, in perchlorates, where our DFT code's match a calculation with all the electrons."}, "notes": ["Sites are numbered by element in the order of the structure's list, and are given only where an element's atoms differ by 0.05 e or more.", "A Bader charge is not an oxidation state: in a salt it's usually smaller, and in an alloy it also counts how the atoms share the space.", "Our own script averages the atoms' charges, and gives any maximum of the density on a bond between two like atoms of a non-metal or metalloid to those atoms.", "Electrons between the atoms, as in an electride, count as an atom's unless the density has a maximum there."], "structure": {"cell": {"a": 11.218, "b": 4.209, "c": 14.694, "beta": 108.42}, "sites": [["Ca", "4i", 0.0115, 0, 0.3831], ["Ca", "4i", 0.1122, 0, 0.9239], ["Ca", "4i", 0.2372, 0, 0.2304], ["Ga", "4i", 0.3364, 0, 0.4602], ["Ga", "4i", 0.3993, 0, 0.9229], ["Ga", "4i", 0.4755, 0, 0.7692], ["Si", "4i", 0.2824, 0, 0.6194]], "relaxed_in": "r²SCAN", "starting_structure": "a calculated one from the Alexandria database"}, "values": {"mean_charges_e": {"Ca": 1.33, "Ga": -0.99, "Si": -1.04}, "charges_of_unlike_sites_e": {"Ga1": -0.4, "Ga2": -1.36, "Ga3": -1.21}, "mean_basin_volumes_Å3": {"Ca": 15.4, "Ga": 30.7, "Si": 26.4}}, "ground_state": {"method": "r²SCAN", "program": "our DFT code", "energy_above_hull_meV_per_atom": 99, "magnetic_order": "none"}, "run_times": {"this_property": ["Our DFT code, r²SCAN single point with Bader charges (14 atoms, 288 k-points): 15 s on 16 vCPUs (AMD EPYC)."]}}